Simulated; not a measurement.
{"title": "A matched pair for the selective deposition of Si: SiHCl₃, with no inhibitor, on H-terminated Ge and on SiO₂", "precursor": "SiHCl₃ [trichlorosilane]", "series": ["Selective deposition: SiHCl₃ [trichlorosilane], with no inhibitor, on two surfaces. The first is each member in turn, and the second is amorphous SiO₂ with 4.1 OH per nm²", "Selective deposition: each precursor, with no inhibitor, on two surfaces. The first is Ge(100)-(2×1), with one H on each dimer atom, and the second is amorphous SiO₂ with 4.1 OH per nm²"], "method": "Plane-wave PAW DFT, on periodic slabs. Learned potentials quenched any glass and proposed the poses and paths, and r²SCAN+rVV10 refined the lowest, so it gives the structures, bond lengths and charges. The other functionals' energies are single points on those structures, with hybrids only where the slab has a gap. A lower pose or path may exist, and only a few sorts of first reaction were searched.", "known_errors": "Such calculations failed our test of whether they predict a measured selectivity. A kinetic rule, which we fixed beforehand, turned their energies into a call of growth on one surface, on the other, or with no selectivity. It was right for 22 of 50 published cases (44%), where always saying “no selectivity” is right for 25. Of the 25 selective cases it got 6 and had 3 backwards, and it called 9 of the other 25 selective. Where all the functionals agreed it was right for 19 of 38. On 24 further cases it got 11, as does that same guess. This tests the slabs, the energies and that rule together, and says nothing of any one energy's accuracy. The simpler comparisons of rates that are given here weren't tested themselves, and neither they nor the methods' agreement should be read as a forecast of whether or where a film grows. Each surface is one small, ideal patch, which is taken to stay as it is. A rate is that of the most reactive site that was found, however scarce, so a face with few such sites can seem as reactive as one with many. Steps, grain boundaries, dirt, later reactions, the precursor's decomposition in the gas and the growth of nuclei are left out, so a ratio of first steps' rates isn't a film's selectivity. This method's transition states missed our check against measurements: r²SCAN+rVV10 put 18 of 19, mostly of small molecules on silicon and metals, lower against the gas than experiments do, and was off by 0.38 eV on average (76% of their mean size, or 3.7 decades in a rate at 250 °C), and rev-vdW-DF2 by 0.30 eV (59%). A second check judged r²SCAN+rVV10's mean errors by pass marks that we fixed beforehand. Its measurements are mostly of small molecules, and its desorptions mostly of weakly bound ones, near 200 K. The 55 free-energy barriers to desorption from metals were 22% off, mostly too high, which passes, but is no better than guessing one value for all (rev-vdW-DF2 was 30% off, mostly too low, and misses). Without Au and Ag r²SCAN+rVV10's error is 32%, which would miss. The 31 on bare oxides and graphite were 18% off, which passes (rev-vdW-DF2 was 29% off, and misses). The 20 prefactors of desorption were 1.5 decades off, mostly too high, which only just passes, but is no better than guessing one value for all. The 16 free-energy barriers to a first reaction on metals were 26% off, mostly too low, which misses (rev-vdW-DF2 was 26% off, mostly too low, and misses). The 14 free-energy barriers to a layer's decomposition on metals were 51% off, mostly too high, which misses, and is no better than guessing one value for all (rev-vdW-DF2 was 50% off, and misses). The worst was four times too high, in a perfect layer that left its fragments no free site, and 3 more layers gave no value. The 10 chances that a precursor reacts at a collision were 4.2 decades off, too high in 8, which misses, and is no better than guessing one value for all (rev-vdW-DF2 was 4.0 decades off, too high in 8, and misses). About half of those references are our estimates from the dose that saturates a face, whereas the calculation is for its best site. The 12 chances that H₂ or CH₄ reacts at a collision with a metal were 1.6 decades off, too high in 12, which passes (rev-vdW-DF2 was 1.0 decades off, too high in 10, and passes). The 43 full layers' densities were 27% off, which misses. On metals the outcome was right for 42 of 43 molecules that react on heating, and 18 of 27 that leave whole, which misses. Another 5 of its slowest cases hadn't ended. No rate was checked for a precursor of Mo, Ru or Hf, on a native oxide, or for any precursor on a layer. Our H-terminated Ge(100) is taken to keep all its H, but a dimer's loss of H₂ costs only 1.3 eV on average in r²SCAN+rVV10. So a hot face has some bare dimers, whose reactions are left out, and can outweigh those that are given. The SiO₂ slab isn't in its lowest form. The values here count from the slab as it was prepared, unless they say otherwise.", "definitions": "Energies are electronic ones, in eV, with no zero-point term. A binding energy, a top and a reaction energy count from the surface and the molecule apart, and are negative where they lie lower. A reaction's top is its highest saddle, or what stands in for one, and its products may lie higher still. Its barrier is that top above the whole molecule's bound state, as it's given. No barrier was searched between that state and the gas or a path's start, so the desorption barrier is taken as the binding's size. A reaction's values are those of the site where its path was followed, and its product may lie lower at another. A table of the fastest reaction's rates takes each method's own fastest at each temperature. A star marks what is bound to the surface, and ·H a molecule or ligand that has taken up a hydrogen.", "rates": {"about": "Rates are by transition-state theory, from each named method's energies on r²SCAN+rVV10's structures, with a value for each temperature. The spread is the range of the methods' logarithms. rev-vdW-DF2 and optB88-vdW are close kin, so their agreement shows little. Gases are ideal, with their translation, rigid rotation, symmetry number and spin. Calculated vibrations are r²SCAN+rVV10's harmonic ones, of the whole molecule and of the surface's light atoms that it engages. A small imaginary one counts as real, and any under 50 cm⁻¹ is raised to that. Estimated vibrations come from a rule of ours, which turns a gas's rigid motions into soft vibrations and is fitted to calculated ones, so their prefactors are only typical ones. On 919 calculated states, most of them outside that fit, it misses the free energy's thermal part by 12% on average (about 13-fold in a rate at 280 °C), and by far more with bulky ligands, so it's shifted to match a like calculated state where there is one. Every site is taken to cover 0.2 nm², to match the calculated one, to ignore its neighbours and to trap each molecule that strikes it while it's empty. Desorption follows from that by detailed balance. “At once” marks a constant over kT/h, about 10¹³ s⁻¹, where this theory fails and no spread is given. A reaction's rate is how fast an unreacted site is converted for good, if that were its only reaction. A product can fall back until its by-product leaves, or until a further step uses it up, which is assumed to take a second. Only the time that a site spends unreacted is counted, so a rate can exceed that step's. The rate includes the wait for a molecule, so it can't exceed the collisions, and methods that all reach that limit may still differ on the barrier. Tunnelling, other conformers and a weakly bound molecule's free gliding are left out, so the spread isn't the whole error. These are single steps on an ideal face, and not rates of growth.", "celsius": [400, 500, 600], "pressures_Pa": {"precursor": 10}}, "surfaces": {"H-terminated Ge": {"is": "Ge(100)-(2×1), with one H on each dimer atom", "slab's_band_edges_from_the_vacuum_eV": {"r²SCAN+rVV10": {"highest_filled": -4.93, "lowest_empty": -3.54}, "HSE06-D3(BJ)": {"highest_filled": -5.11, "lowest_empty": -3.32}}}, "SiO₂": {"is": "amorphous SiO₂ with 4.1 OH per nm²", "note": "This is one patch of 1.5 nm² of one glass, whose sites differ from each other and from other patches'. It has strained small rings, and hollows about 5 Å deep.", "slab's_band_edges_from_the_vacuum_eV": {"r²SCAN+rVV10": {"highest_filled": -8.15, "lowest_empty": -1.93}, "HSE06-D3(BJ)": {"highest_filled": -9.09, "lowest_empty": -1.75}}}}, "precursor_on_the_clean_surfaces": {"H-terminated Ge": {"cell": "1.28 nm², 80 atoms before the gas, 2×2 k-points and 510 eV", "whole_molecule": {"held_by": "no bond or hydrogen bond, going by distances", "shortest_distances_Å": {"its Si to the face's H": 2.93}, "binding_energy_eV": {"r²SCAN+rVV10": -0.32, "rev-vdW-DF2": -0.27, "optB88-vdW": -0.4, "HSE06-D3(BJ)": -0.47, "ωB97M-V": -0.42, "spread": "0.20 eV (62%)"}, "vibrations": "calculated", "desorption": {"log10_rate_constant_per_second": {"r²SCAN+rVV10": ["at once", "at once", "at once"], "rev-vdW-DF2": ["at once", "at once", "at once"], "optB88-vdW": ["at once", "at once", "at once"], "HSE06-D3(BJ)": ["at once", "at once", "at once"], "ωB97M-V": ["at once", "at once", "at once"]}}}, "fastest_reaction_by_r²SCAN+rVV10_at_500_C": {"equation": "Ge–H* + SiHCl₃ → Ge–Cl* + SiH₂Cl₂", "sort": "a swap of its Cl for the hydrogen of the face's Ge–H", "lengths_at_its_top_Å": {"Ge–H, parting": 1.89, "Ge–Cl, forming": 2.7, "Si–H, forming": 1.53}, "barrier_eV": {"r²SCAN+rVV10": 1.4, "rev-vdW-DF2": 1.2, "optB88-vdW": 1.19, "HSE06-D3(BJ)": 1.37, "spread": "0.21 eV (15%)"}, "top_eV": {"r²SCAN+rVV10": 1.09, "rev-vdW-DF2": 0.93, "optB88-vdW": 0.79, "HSE06-D3(BJ)": 0.9, "spread": "0.30 eV (28%)"}, "reaction_energy_with_the_by_product_in_the_gas_eV": {"r²SCAN+rVV10": 0.16, "rev-vdW-DF2": 0.08, "optB88-vdW": 0.04, "HSE06-D3(BJ)": 0.1, "spread": "0.12 eV (75%)"}, "desorption_barrier_of_the_by_product_eV": {"r²SCAN+rVV10": 0.25, "rev-vdW-DF2": 0.23, "optB88-vdW": 0.33, "HSE06-D3(BJ)": 0.36, "spread": "0.13 eV (52%)"}, "vibrations": "calculated", "log10_prefactor_per_second_at_500_C": 12.5}, "log10_rate_of_the_fastest_reaction_per_site_per_second": {"r²SCAN+rVV10": [-8.2, -7.1, -6.1], "rev-vdW-DF2": [-7.1, -6.1, -5.3], "optB88-vdW": [-6.0, -5.1, -4.4], "HSE06-D3(BJ)": [-6.8, -5.9, -5.1], "spread": [2.2, 2.0, 1.7]}, "other_reactions": [{"equation": "Ge–H* + SiHCl₃ → Ge–SiHCl₂* + HCl", "r²SCAN+rVV10": {"top_eV": 1.41, "reaction_energy_with_the_by_product_in_the_gas_eV": 0.44}}]}, "SiO₂": {"cell": "1.45 nm², 101 atoms before the gas, 1×1 k-points and 540 eV", "whole_molecule": {"held_by": "1 hydrogen bond between its Cl and the face's H", "shortest_distances_Å": {"its Cl to the face's H": 2.56}, "bader_charge_of_the_bound_molecule_e": 0.02, "binding_energy_eV": {"r²SCAN+rVV10": -0.62, "rev-vdW-DF2": -0.58, "optB88-vdW": -0.82, "HSE06-D3(BJ)": -0.78, "ωB97M-V": -0.68, "spread": "0.24 eV (39%)"}, "vibrations": "calculated", "desorption": {"log10_prefactor_per_second_at_500_C": 15.6, "log10_rate_constant_per_second": {"r²SCAN+rVV10": [12.1, 12.6, 12.9], "rev-vdW-DF2": [12.5, 12.9, 13.2], "optB88-vdW": [10.7, 11.3, 11.8], "HSE06-D3(BJ)": [11.0, 11.6, 12.0], "ωB97M-V": [11.7, 12.2, 12.6], "spread": [1.8, 1.6, 1.4]}}}, "fastest_reaction_by_r²SCAN+rVV10_at_500_C": {"equation": "O–H* + SiHCl₃ → O–SiHCl₂* + HCl", "doubts": ["Some of these results are doubtful; see the notes after them."], "sort": "exchange of its Cl with the face's O–H", "lengths_at_its_top_Å": {"O–Si, forming": 1.9}, "barrier_eV": {"r²SCAN+rVV10": 0.83, "rev-vdW-DF2": 0.89, "optB88-vdW": 0.99, "HSE06-D3(BJ)": 0.97, "ωB97M-V": 0.92, "spread": "0.16 eV (19%)"}, "top_eV": {"r²SCAN+rVV10": 0.21, "rev-vdW-DF2": 0.31, "optB88-vdW": 0.17, "HSE06-D3(BJ)": 0.19, "ωB97M-V": 0.24, "spread": "0.14 eV (67%)"}, "reaction_energy_with_the_by_product_in_the_gas_eV": {"r²SCAN+rVV10": -0.29, "rev-vdW-DF2": -0.24, "optB88-vdW": -0.37, "HSE06-D3(BJ)": -0.36, "ωB97M-V": -0.34, "spread": "0.13 eV (45%)"}, "desorption_barrier_of_the_by_product_eV": {"r²SCAN+rVV10": 0.44, "rev-vdW-DF2": 0.36, "optB88-vdW": 0.41, "HSE06-D3(BJ)": 0.39, "ωB97M-V": 0.37, "spread": "0.08 eV (18%)"}, "vibrations": "calculated", "log10_prefactor_per_second_at_500_C": 10.3, "notes_on_the_results": {"doubts": ["Its top is that of an earlier step, on the one way that DFT traced back from its path's start, and another way might be lower."]}}, "log10_rate_of_the_fastest_reaction_per_site_per_second": {"r²SCAN+rVV10": [-3.0, -2.7, -2.6], "rev-vdW-DF2": [-3.7, -3.4, -3.2], "optB88-vdW": [-2.7, -2.5, -2.4], "HSE06-D3(BJ)": [-2.8, -2.6, -2.5], "ωB97M-V": [-3.2, -2.9, -2.8], "spread": [1.0, 0.9, 0.8]}, "other_reactions": [{"equation": "O–H* + SiHCl₃ → O–SiCl₃* + H₂", "r²SCAN+rVV10": {"top_eV": 0.58, "reaction_energy_with_the_by_product_in_the_gas_eV": -1.16}}]}}, "comparison": {"about": "These are calculated steps on ideal slabs, and no forecast of whether or where a film grows, even where the methods agree. A rule that we built on such steps called 22 of 50 published cases of selective deposition rightly (44%), where always saying “no selectivity” gets 25. What follows comes from the same states as the rates above. The precursor's uptake is how often an empty site gains it for at least a second. Where the bound molecule stays that long, every collision is assumed to count, less any that a calculated saddle before that state turns back. Otherwise it's the collisions times the chance of its likeliest reaction that leaves its central atom there. It has a range where a product can fall back or carry that atom off, or where the whole molecule, if it ignored its neighbours, would fill most sites but leaves within a second, as the further step that uses that state up takes a second or no time. Where r²SCAN+rVV10 has a by-product leave within that second, its calculated exit is the further step, and gives no range.", "log10_of_the_precursor's_uptake_on_H-terminated Ge_over_that_on_SiO₂": {"r²SCAN+rVV10": ["-7.3 to -5.3", "-6.1 to -4.3", "-5.1 to -3.6"], "rev-vdW-DF2": ["-5.6 to -3.4", "-4.6 to -2.7", "-3.8 to -2.1"], "optB88-vdW": ["-5.8 to -3.4", "-4.8 to -2.7", "-4.0 to -2.1"], "HSE06-D3(BJ)": ["-6.2 to -4.0", "-5.2 to -3.2", "-4.3 to -2.6"], "spread": [1.9, 1.6, 1.5]}, "at_500_C": "By r²SCAN+rVV10, on H-terminated Ge the precursor is taken up by reacting (Ge–H* + SiHCl₃ → Ge–SiHCl₂* + HCl), at about 10^-9 s⁻¹, or at about 10^-7 s⁻¹ if the product of another path (Ge–H* + SiHCl₃ → Ge–Cl* + SiH₂Cl₂), which can fall back or desorb, is used up at once. On H-terminated Ge every H is taken to stay, but some may leave as H₂ at this temperature, and the uptake at the freed atoms, which is left out, could be far faster and so overturn any lead of the other face's. On SiO₂ the precursor is taken up by reacting (O–H* + SiHCl₃ → O–SiHCl₂* + HCl), at about 10^-3 s⁻¹. On SiO₂ that reaction may have an easier way than the one that is given, so the rate may be too low. Its calculated uptake is at least tenfold faster on SiO₂ by all 4 methods."}, "run_times": {"about": "Measured hours of all the calculations that this pair draws on, most of which other records share. A card is a GPU.", "programs": ["dft", "dft", "PET-MAD-S 1.6.0", "simple-dftd3 1.7"], "r²SCAN+rVV10": {"core_hours": 108.53}, "rev-vdW-DF2": {"core_hours": 12.44}, "optB88-vdW": {"core_hours": 9.26}, "HSE06-D3(BJ)": {"core_hours": 62.33}, "ωB97M-V": {"core_hours": 177.18, "card_hours": 0.01}, "searches, and other runs": {"core_hours": 139.85, "card_hours": 0.16}}}